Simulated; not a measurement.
{"formula": "Pd7GaP2Te2", "space_group": "I4/mmm", "property": "relaxed structure and formation energy", "method": {"name": "r²SCAN", "program": "dft", "known_error": "On compounds other than oxides and halides in our tests, it missed measured formation enthalpies by 0.06 eV per atom and volumes by 1.6% on average. Its competing phases and elements may have used any of our builds. Put on one zero, their energies agreed within 0.13 meV per atom in nine of ten, but about one magnetic run in fifty ended in another state."}, "notes": ["A learned potential took the relaxation's first steps, and DFT finished it. No distortion of lower symmetry was looked for, except any that an order of spins or orbitals brings, so the crystal may be unstable against one.", "The values with spin–orbit coupling rest on a further run, with no atom moved. All the others leave it out.", "The hull is built from a list of measured and predicted phases of these elements, in the same method. Most of those were relaxed by a learned potential and then loosely by DFT, which in a few left the potential's cell as it was.", "In our tests the cohesive energies of 22 transition metals missed by 0.4 eV per atom on average, and a compound carries its elements' errors in proportion.", "The states at the Fermi level are averaged over about 0.1 eV.", "A label such as Pd1 counts that element's sites, in the structure's order.", "Our list of phases has no other structure of this formula, so none was compared."], "structure": {"cell": {"a": 3.908, "c": 28.366}, "sites": [["Pd", "2a", 0, 0, 0], ["Pd", "4e", 0, 0, 0.1971], ["Pd", "8g", 0, 0.5, 0.0704], ["Ga", "2b", 0, 0, 0.5], ["P", "4e", 0, 0, 0.1156], ["Te", "4e", 0, 0, 0.2932]], "relaxed_in": "r²SCAN", "before_relaxation": {"source": "a calculated one from the Alexandria database", "space_group": "I4/mmm", "cell": {"a": 3.933, "c": 28.679}, "sites": [["Pd", "2a", 0, 0, 0], ["Pd", "4e", 0, 0, 0.1971], ["Pd", "8g", 0, 0.5, 0.0708], ["Ga", "2b", 0, 0, 0.5], ["P", "4e", 0, 0, 0.1158], ["Te", "4e", 0, 0, 0.2923]]}}, "values": {"formation_energy_eV_per_atom": -0.461, "energy_above_hull_meV_per_atom": 48, "cohesive_energy_eV_per_atom": 4.03, "band_gap_eV": 0.0, "states_at_fermi_level_per_eV_per_atom": 0.27, "unenhanced_sommerfeld_coefficient_mJ_per_K2_per_mol_of_atoms": 0.63, "density_g_per_cm3": 8.68, "volume_Å3_per_atom": 18.05, "magnetic_order": "none", "formation_energy_with_spin_orbit_eV_per_atom": -0.456, "band_gap_with_spin_orbit_eV": 0.0, "states_at_fermi_level_with_spin_orbit_per_eV_per_atom": 0.26, "dimensions_of_bonding": 3, "is_polar": false, "nearest_neighbours_Å": {"Pd–P": 2.31, "Pd–Te": 2.73, "Pd–Ga": 2.76}, "neighbours": {"Pd1": "4 Ga at 2.76 Å and 8 Pd at 2.79 Å [cuboctahedron]", "Pd2": "1 P at 2.31 Å and 5 Te (1 at 2.73 and 4 at 2.78 Å) [PdPTe₅ octahedron, angles 84 to 96°]", "Pd3": "2 P at 2.34 Å (113° apart), 6 Pd (4 at 2.76 and 2 at 2.79 Å) and 2 Ga at 2.79 Å", "Ga": "12 Pd (4 at 2.76 and 8 at 2.79 Å) [cuboctahedron]", "P": "5 Pd (1 at 2.31 and 4 at 2.34 Å)", "Te": "5 Pd (1 at 2.73 and 4 at 2.78 Å) [TePd₅ square pyramid]"}, "shortest_distances_of_other_pairs_Å": {"Ga–Ga": 3.91}, "lowest_mixture_of_other_formulas": [{"formula": "Pd5GaP", "space_group": "P4/mmm", "share_of_atoms": 0.583, "formation_energy_eV_per_atom": -0.585, "structure_is_from": "the Materials Project"}, {"formula": "PdTe2", "space_group": "P-3m1", "share_of_atoms": 0.25, "formation_energy_eV_per_atom": -0.334, "structure_is_from": "the Materials Project"}, {"formula": "PdP2", "space_group": "C2/c", "share_of_atoms": 0.1, "formation_energy_eV_per_atom": -0.497, "structure_is_from": "the Materials Project"}, {"formula": "Pd3P", "space_group": "Pnma", "share_of_atoms": 0.067, "formation_energy_eV_per_atom": -0.509, "structure_is_from": "the Materials Project"}], "energy_above_that_mixture_meV_per_atom": 48}, "notes_on_the_results": {"notes": ["Through its 1 P and 5 Te, Pd2 shares edges with 8 Pd, and corners with 8 Pd (Pd–P/Te–Pd 123 to 169°). Through its 2 P, Pd3 shares corners with 8 Pd (Pd–P–Pd 72 to 123°). That count leaves out Ga.", "The formation energy is relative to fcc Pd (ferromagnetic in r²SCAN, unlike the real metal; the moments lower that metal by about 10 meV per Pd atom), α-Ga, black P (measured enthalpies usually start from red P or else from white P, which lies higher) and trigonal Te.", "No lower state came from starting with parallel or opposed spins."]}, "run_times": {"relaxation_and_ground_state": ["The learned potential PET-MAD, first guess at the structure, which DFT may not use (12 atoms): 14 s on 4 vCPUs (AMD EPYC).", "r²SCAN single point, 8 runs (12 atoms): from 8 s (243 k-points, light settings) to 22 s (243 k-points, spin-polarised, light settings) on 4 vCPUs (AMD EPYC), summing to 2.0 min.", "r²SCAN single point, 3 runs (24 atoms, 100 k-points, spin-polarised, light settings): 14 to 26 s each on 16 vCPUs, summing to 58 s.", "r²SCAN relaxation (12 atoms, 200 k-points, 6 steps): 8 s on 16 vCPUs (Intel Xeon).", "r²SCAN single point with band energies (12 atoms, 200 k-points, bands at 119 k-points): 10 s on 16 vCPUs (AMD EPYC).", "r²SCAN single point with density of states (12 atoms, 81 k-points, 648-point k-mesh for the density of states): 17 s on 4 vCPUs (AMD EPYC).", "r²SCAN+SOC single point with density of states (12 atoms, 81 k-points, 648-point k-mesh for the density of states): 29 s on 16 vCPUs (AMD EPYC).", "Together these used 38 vCPU-minutes."]}}